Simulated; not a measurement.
{"formula": "YZr4Ir5", "space_group": "P4/mmm", "property": "relaxed structure and formation energy", "method": {"name": "r²SCAN", "program": "our DFT code", "known_error": "On alloys and other crystals with few anions or none in our tests, it missed measured formation enthalpies by 0.05 eV per atom and volumes by 1.5% on average. Its competing phases and elements may have used any of our builds. Put on one zero, their energies agreed within 0.13 meV per atom in nine of ten, but about one magnetic run in fifty ended in another state."}, "notes": ["The values with spin–orbit coupling rest on a further run, with no atom moved. All the others leave it out. In our tests on six compounds, our DFT code and VASP differed by 0.01 eV per atom on average in the coupling's effect on the formation energy.", "The hull is built from a list of measured and predicted phases of these elements, in the same method. Most of those were relaxed by a learned potential and then loosely by DFT, which in a few left the potential's cell as it was.", "In our tests the cohesive energies of 22 transition metals missed by 0.4 eV per atom on average, and a compound carries its elements' errors in proportion.", "The states at the Fermi level are averaged over about 0.1 eV.", "A label such as Zr1 counts that element's sites, in the structure's order.", "The formation energy is relative to hcp Y (ferromagnetic in r²SCAN, unlike the real metal; the moments lower that metal by about 40 meV per Y atom), ω-Zr (lower in r²SCAN than its usual form) and fcc Ir.", "Our list of phases has no other structure of this formula, so none was compared."], "caution": "Some of these results are doubtful; see the notes after them.", "values": {"formation_energy_eV_per_atom": -0.876, "energy_above_hull_meV_per_atom": 81, "cohesive_energy_eV_per_atom": 7.13, "band_gap_eV": 0.0, "states_at_fermi_level_per_eV_per_atom": 0.72, "unenhanced_sommerfeld_coefficient_mJ_per_K2_per_mol_of_atoms": 1.69, "density_g_per_cm3": 12.76, "volume_Å3_per_atom": 18.41, "magnetic_order": "none", "formation_energy_with_spin_orbit_eV_per_atom": -0.862, "band_gap_with_spin_orbit_eV": 0.0, "states_at_fermi_level_with_spin_orbit_per_eV_per_atom": 0.71, "dimensions_of_bonding": 3, "is_polar": false, "nearest_neighbours_Å": {"Zr–Ir": 2.76, "Y–Ir": 3.1}, "neighbours": {"Y": "8 Ir at 3.10 Å, 4 Y at 3.29 Å and 2 Zr at 3.55 Å", "Zr1": "8 Ir (4 at 2.76 and 4 at 2.89 Å), 5 Zr (4 at 3.29 and 1 at 3.32 Å) and 1 Y at 3.55 Å", "Zr2": "8 Ir (4 at 2.83 and 4 at 2.84 Å) and 6 Zr (1 at 3.27, 4 at 3.29 and 1 at 3.32 Å)", "Ir1": "8 Zr at 2.84 Å and 6 Ir (2 at 3.24 and 4 at 3.29 Å)", "Ir2": "4 Zr at 2.76 Å, 4 Y at 3.10 Å and 5 Ir (1 at 3.21 and 4 at 3.29 Å)", "Ir3": "8 Zr (4 at 2.83 and 4 at 2.89 Å) and 6 Ir (1 at 3.21, 1 at 3.24 and 4 at 3.29 Å)"}, "lowest_mixture_of_other_formulas": [{"formula": "ZrIr", "space_group": "Cmcm", "share_of_atoms": 0.7, "formation_energy_eV_per_atom": -0.972, "structure_is_from": "the Materials Project"}, {"formula": "Y2ZrIr3", "space_group": "P6_3/mmc", "share_of_atoms": 0.3, "formation_energy_eV_per_atom": -0.922, "structure_is_by_analogy": true}], "energy_above_that_mixture_meV_per_atom": 81}, "structure": {"cell": {"a": 3.289, "c": 17.019}, "sites": [["Y", "1a", 0, 0, 0], ["Zr", "2g", 0, 0, 0.2085], ["Zr", "2g", 0, 0, 0.4038], ["Ir", "1d", 0.5, 0.5, 0.5], ["Ir", "2h", 0.5, 0.5, 0.1207], ["Ir", "2h", 0.5, 0.5, 0.3095]], "relaxed_in": "r²SCAN", "before_relaxation": {"source": "a guess, made by putting other elements into a known structure and scaling its cell", "space_group": "P4/mmm", "cell": {"a": 3.297, "c": 17.067}, "sites": [["Y", "1a", 0, 0, 0], ["Zr", "2g", 0, 0, 0.215], ["Zr", "2g", 0, 0, 0.4058], ["Ir", "1d", 0.5, 0.5, 0.5], ["Ir", "2h", 0.5, 0.5, 0.1365], ["Ir", "2h", 0.5, 0.5, 0.3169]]}}, "notes_on_the_results": {"notes": ["DFT reaches this structure both by itself and after a learned potential has taken the relaxation's first steps. No distortion of lower symmetry was looked for, except any that an order of spins or orbitals brings, so the crystal may be unstable against one.", "In a separate calculation of its elastic constants at 0 K, a strain lowered the structure's energy, so it came out mechanically unstable. These values are for it undistorted.", "No lower state came from starting with parallel or opposed spins."]}, "run_times": {"relaxation_and_ground_state": ["The learned potential PET-MAD, first guess at the structure, which DFT may not use (10 atoms): 11 s on 4 vCPUs (Intel Xeon).", "Our DFT code, r²SCAN single point, 11 runs (10 atoms): from 7 s (256 k-points, light settings) to 23 s (256 k-points, spin-polarised, light settings) on 4 vCPUs (AMD EPYC), summing to 3.2 min.", "Our DFT code, r²SCAN single point, 2 runs (20 atoms, 128 k-points, spin-polarised, light settings): 14 to 17 s each on 16 vCPUs (AMD EPYC).", "Our DFT code, r²SCAN relaxation, 2 runs (10 atoms): 12 s (256 k-points, 7 steps) and 17 s (484 k-points, 6 steps) on 16 vCPUs (AMD EPYC).", "Our DFT code, r²SCAN relaxation, 2 runs (10 atoms, 72 k-points, spin-polarised, 5 steps): 29 to 31 s each on 4 vCPUs (AMD EPYC).", "Our DFT code, r²SCAN single point with band energies (10 atoms, 288 k-points, bands at 141 k-points): 11 s on 16 vCPUs (AMD EPYC).", "Our DFT code, r²SCAN single point with density of states (10 atoms, 98 k-points, 784-point k-mesh for the density of states): 22 s on 4 vCPUs (AMD EPYC).", "Our DFT code, r²SCAN+SOC single point with density of states (10 atoms, 98 k-points, 784-point k-mesh for the density of states): 21 s on 16 vCPUs (AMD EPYC).", "Together these used 43 vCPU-minutes."]}}